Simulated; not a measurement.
{"molecule": "Hf(OH)4", "what": "How tetrahydroxohafnium ionises, takes up an electron and breaks into ions, in the gas", "formula": "H4HfO4", "ligands": {"OH": "hydroxo"}, "about": "Each species is calculated as one molecule in vacuum, in its lowest form found. Molecules are chosen to fill series, and some have never been made.", "series": ["The ions of M(OH)4, in the gas", "The ions of Hf(OH)3X, in the gas", "The ions of HfX4, in the gas", "The ions of HfCp₄₋ₙ(OH)ₙ, in the gas", "The ions of HfF₄₋ₙ(OH)ₙ, in the gas", "The ions of HfCl₄₋ₙ(OH)ₙ, in the gas", "The ions of Hf(NMe2)₄₋ₙ(OH)ₙ, in the gas", "The ions of Hf(OH)ₙ, in the gas", "Ions by the loss of OH from M(OH)4, in the gas", "Ions by the loss of OH from Hf(OH)3X, in the gas", "Ions by the loss of X from Hf(OH)3X, in the gas", "Ions by the loss of X from HfX4, in the gas", "Ions by the loss of OH from HfCp₄₋ₙ(OH)ₙ, in the gas", "Ions by the loss of OH from HfF₄₋ₙ(OH)ₙ, in the gas", "Ions by the loss of OH from HfCl₄₋ₙ(OH)ₙ, in the gas", "Ions by the loss of OH from Hf(NMe2)₄₋ₙ(OH)ₙ, in the gas", "Ions by the loss of OH from Hf(OH)ₙ, in the gas"], "method": {"program": "PySCF 2.15.1, with density fitting. Our own code converges most of its orbitals, by direct minimisation, moves the atoms, and does some of its sums in a faster order.", "structures": "Relaxed in ωB97X-D3(BJ) and def2-TZVP (def2-SVP on C and H past 12 atoms), with core potentials beyond Kr, and with diffuse s and p functions for an anion. Differences of its forces gave the harmonic vibrations. Hirshfeld's charges and spins rest on spherical, spin-restricted Hartree–Fock atoms in their ground configurations, with fractional fillings.", "search": "A neutral's shapes, conformers and spins were searched with the learned potential OrbMol-v2, and then with DFT. Each ion was relaxed in its likely spins, first in def2-SVP, from the neutral's structure, from forms that the potential proposed and, with up to 8 atoms, from stretched and bent ones. It's the lowest form that any start reached, even if its bonds changed. Other isomers weren't searched for, and may lie lower.", "energies": "Differences of single points on those structures, with all electrons and scalar relativity (X2C), in x2c-TZVPPall with diffuse s, p and d functions (on H, x2c-TZVPall with a diffuse s). Each electronic state is the lowest found in ωB97X-D3(BJ), and the other methods start from it. Open shells are unrestricted, and so is a singlet where that was found to lower it. The main method is ωB97M-V, whose VV10 term is added after convergence, and B2GP-PLYP is a double hybrid. Each species has the spin that is lowest in ωB97M-V, unless all three other functionals put another lower. PBE0, and r²SCAN more so, tend to spread a hole or an extra electron too widely, which makes such ions too stable. An anion counts only if it holds its electron, in ωB97M-V and at its own structure, since the energy of one that doesn't depends on the basis.", "CCSD(T)": "On BHandHLYP's determinant of the same state, in x2c-QZVPPall with diffuse s to f functions (on H, x2c-TZVPPall with diffuse s and p). The empty orbitals are cut to the natural ones with fillings over about 10⁻⁴, and MP2 adds the rest. The valence is correlated, with the outer core of groups 1 to 12 and the filled d shell of groups 13 and 14. It isn't extrapolated to a complete basis.", "shared_terms": "Every method's value includes the same spin–orbit shift, from two-component X2C with Boettger's screening, in a split-valence basis, with 30% exact and 70% non-collinear Slater exchange, whose spin part is scaled where a transition metal's spin would otherwise change. In tests that scaling itself lowered a state by up to 0.14 eV (2% of an ionisation energy), and which states had it isn't recorded. The shift can also miss much of a degenerate level's lowering, which matters most in small radicals of heavy metals. Adiabatic values and thresholds are for 0 K, with the same unscaled zero-point energies. Vertical ones have none. An affinity is positive where the anion lies below the neutral.", "neutrals_whose_search_was_refined_in_PBE0-D3(BJ)_in_dft": ["Hf(OH)4", "Hf(OH)3", "OH"]}, "checks_against_measurements": ["On 24 measured vertical ionisation energies of transition metals' compounds (d⁰ and d¹⁰ halides and oxides, metallocenes and two carbonyls), ωB97M-V is off by a mean of 0.22 eV (2.3%), which passes the limit of 5% that was set beforehand, as do its trends. It had no case like this one, so this counts as unchecked.", "On 23 measured adiabatic ionisation energies of transition metals' compounds (small oxides, carbonyls, Cp compounds and three monofluorides), ωB97M-V is off by a mean of 0.22 eV (2.9%), which passes the limit of 5% that was set beforehand, as do its trends. It had no case like this one, so this counts as unchecked.", "On 16 measured thresholds of dissociative ionisation (of halomethanes, three hydrides and three carbonyls), ωB97M-V is off by a mean of 0.25 eV (2.1%), which passes the limit of 3% that was set beforehand, as do its trends. It had no case like this one, so this counts as unchecked.", "Vertical affinities and the other thresholds have no check of their own."], "check_of_the_search": "120 of these molecules, of up to 25 atoms, were drawn at random and calculated again from other starts, with twice the search. Of 63 main-group ones, 59 kept their ionisation energies and adiabatic affinity within 0.05 eV (about 0.5% of an ionisation energy), and in 1 a value changed by over 0.2 eV or only one search found the ion. Of 57 with a transition metal, 54 kept their ionisation energies and adiabatic affinity within 0.05 eV (about 0.5% of an ionisation energy), and in none a value changed by over 0.2 eV or only one search found the ion.", "check_in_a_second_code": "Psi4 1.11 repeated ωB97M-V's single points for 56 small molecules drawn at random, from its own first guess and with no search for the electronic state. Of 99 adiabatic ionisation energies and affinities, 88 agree within 0.02 eV (about 0.2% of an ionisation energy, or 1% of an affinity), and 9 differ by over 0.1 eV. In 8 of those Psi4's total energies are the higher, as they would be if it stopped in a higher state. The median difference is 0.3 meV. ", "ionisation": {"vertical_ionisation_energy": {"eV": {"ωB97M-V": 11.08, "PBE0-D3(BJ)": 10.52, "r²SCAN-D4": 10.05, "B2GP-PLYP-D3(BJ)": 11.11, "CCSD(T)": 11.25}, "agreement": "They agree on its sign, and span 1.20 eV (11% of ωB97M-V's).", "of_which_eV": {"spin–orbit": 0.0}}, "adiabatic_ionisation_energy": {"eV": {"ωB97M-V": 10.46, "PBE0-D3(BJ)": 10.22, "r²SCAN-D4": 10.09, "B2GP-PLYP-D3(BJ)": 10.53, "CCSD(T)": 10.63}, "agreement": "They agree on its sign, and span 0.54 eV (5% of ωB97M-V's).", "of_which_eV": {"zero-point": 0.08, "spin–orbit": 0.03}}, "the_ion's_relaxation_from_the_neutral's_structure_in_ωB97M-V_eV": -0.73, "the_orbital_that_is_emptied_in_ωB97M-V": {"percent_on": {"O 2p": 99}, "rms_radius_Å": 2.0, "without_that_electron_it_is_a": "doublet"}}, "attachment": {"notes": ["At the neutral's structure, Hf(OH)4⁻ isn't bound in these calculations, so no vertical affinity is given.", "No form of Hf(OH)4⁻ was found that holds its electron and lies less than 1 eV above Hf(OH)4, in ωB97X-D3(BJ) and without zero-point energy."]}, "breaking": {"a_threshold_is": "The least energy that an electron has to bring, for two parts at rest in their lowest forms. An ion can appear later than that, since no barrier or rate of breaking is calculated, and attachment happens only at the molecule's resonances, which aren't calculated either. A negative threshold means that the step gives out energy. To break a bond into neutrals or an ion pair, an electron usually has to excite the molecule first, which can take several eV more than the energy given. Only the breaks that are listed were calculated, and another, such as one within a ligand or the loss of H2 or HX, may need less.", "breaks": [{"parts": [{"species": "Hf(OH)3", "name": "trihydroxohafnium", "spins": {"Hf(OH)3": "doublet", "Hf(OH)3⁺": "singlet", "Hf(OH)3⁻": "singlet"}, "in_ωB97M-V_eV": {"adiabatic ionisation energy": 6.38, "adiabatic electron affinity": 0.44}}, {"species": "OH", "name": "hydroxyl radical", "spins": {"OH": "doublet", "OH⁺": "triplet", "OH⁻": "singlet"}, "in_ωB97M-V_eV": {"adiabatic ionisation energy": 12.98, "adiabatic electron affinity": 1.7}}], "thresholds": [{"bond dissociation energy at 0 K": "Hf(OH)4 → Hf(OH)3 + OH", "eV": {"ωB97M-V": 5.66, "PBE0-D3(BJ)": 5.47, "r²SCAN-D4": 5.5, "B2GP-PLYP-D3(BJ)": 5.66, "CCSD(T)": 5.65}, "agreement": "They agree on its sign, and span 0.19 eV (3% of ωB97M-V's).", "of_which_eV": {"zero-point": -0.08, "spin–orbit": 0.06}}, {"dissociative ionisation": "e⁻ + Hf(OH)4 → Hf(OH)3⁺ + OH + 2 e⁻", "eV": {"ωB97M-V": 12.04, "PBE0-D3(BJ)": 11.89, "r²SCAN-D4": 11.96, "B2GP-PLYP-D3(BJ)": 12.07, "CCSD(T)": 12.1}, "agreement": "They agree on its sign, and span 0.21 eV (2% of ωB97M-V's).", "of_which_eV": {"zero-point": -0.01, "spin–orbit": 0.02}, "dissociation_energy_of_Hf(OH)4⁺_into_these_in_ωB97M-V_eV": 1.58}, {"dissociative ionisation": "e⁻ + Hf(OH)4 → Hf(OH)3 + OH⁺ + 2 e⁻", "eV": {"ωB97M-V": 18.64, "PBE0-D3(BJ)": 18.42, "r²SCAN-D4": 18.49, "B2GP-PLYP-D3(BJ)": 18.59, "CCSD(T)": 18.57}, "agreement": "They agree on its sign, and span 0.22 eV (1% of ωB97M-V's).", "of_which_eV": {"zero-point": -0.12, "spin–orbit": 0.06}, "dissociation_energy_of_Hf(OH)4⁺_into_these_in_ωB97M-V_eV": 8.18}, {"dissociative attachment": "e⁻ + Hf(OH)4 → Hf(OH)3⁻ + OH", "eV": {"ωB97M-V": 5.22, "PBE0-D3(BJ)": 5.05, "r²SCAN-D4": 5.16, "B2GP-PLYP-D3(BJ)": 5.2, "CCSD(T)": 5.11}, "agreement": "They agree on its sign, and span 0.17 eV (3% of ωB97M-V's).", "of_which_eV": {"zero-point": -0.14, "spin–orbit": 0.08}}, {"dissociative attachment": "e⁻ + Hf(OH)4 → Hf(OH)3 + OH⁻", "eV": {"ωB97M-V": 3.96, "PBE0-D3(BJ)": 3.89, "r²SCAN-D4": 3.89, "B2GP-PLYP-D3(BJ)": 3.92, "CCSD(T)": 3.87}, "agreement": "They agree on its sign, and span 0.09 eV (2% of ωB97M-V's).", "of_which_eV": {"zero-point": -0.08, "spin–orbit": 0.06}}, {"ion pair": "e⁻ + Hf(OH)4 → Hf(OH)3⁺ + OH⁻ + e⁻", "eV": {"ωB97M-V": 10.33, "PBE0-D3(BJ)": 10.31, "r²SCAN-D4": 10.34, "B2GP-PLYP-D3(BJ)": 10.34, "CCSD(T)": 10.32}, "agreement": "They agree on its sign, and span 0.03 eV (0% of ωB97M-V's).", "of_which_eV": {"zero-point": -0.01, "spin–orbit": 0.02}}]}], "notes": ["In ωB97M-V the lowest dissociative ionisation here is e⁻ + Hf(OH)4 → Hf(OH)3⁺ + OH + 2 e⁻, at 12.04 eV. It's the lowest in the other methods too.", "In ωB97M-V the lowest dissociative attachment here is e⁻ + Hf(OH)4 → Hf(OH)3 + OH⁻, at 3.96 eV. It's the lowest in the other methods too."]}, "structures": [{"species": "Hf(OH)4", "spin": "singlet", "in_ωB97X-D3(BJ)": {"parts": [{"part": "Hf", "count": 1, "Hirshfeld_charge_e": 0.88}, {"part": "OH", "count": 4, "distances_Å": {"Hf–O": 1.939}, "Hirshfeld_charge_e": -0.22}], "angles_degrees": {"O–Hf–O": [109, 110]}, "zero_point_energy_eV": 1.313, "atoms_Å": "Hf 0.000 0.000 0.000; O 0.327 -0.625 -1.806; H 0.516 -1.230 -2.515; O 1.683 0.398 0.876; H 2.410 0.910 1.211; O -1.084 1.606 -0.064; H -1.733 2.230 -0.372; O -0.926 -1.383 0.994; H -1.163 -1.938 1.729"}}, {"species": "Hf(OH)4⁺", "spin": "doublet", "⟨S²⟩_in_ωB97M-V": 0.76, "starts_relaxed": {"by the learned potential": 34, "by DFT": 3}, "in_ωB97X-D3(BJ)": {"parts": [{"part": "Hf", "count": 1, "Hirshfeld_charge_e": 1.13, "Hirshfeld_spin": -0.02}, {"part": "OH", "count": 2, "distances_Å": {"Hf–O": 1.885}, "Hirshfeld_charge_e": -0.12, "Hirshfeld_spin": 0.0}, {"part": "OH", "count": 2, "distances_Å": {"Hf–O": 2.037}, "Hirshfeld_charge_e": 0.06, "Hirshfeld_spin": 0.51}], "angles_degrees": {"O–Hf–O": [67, 113, 117, 119]}, "zero_point_energy_eV": 1.396, "atoms_Å": "Hf 0.000 0.000 0.000; O 0.386 -0.213 -1.833; H 0.508 -0.425 -2.759; O 1.430 0.860 1.168; H 2.121 1.526 1.034; O -0.438 1.929 0.486; H -0.736 2.385 1.287; O -0.957 -1.348 0.904; H -1.433 -2.101 1.255"}}], "run_times": ["ωB97X-D3(BJ) relaxations of a neutral species, with its vibrations, and its single points in four functionals and with spin–orbit coupling, and its ions at that structure, its Hartree–Fock orbitals and its dipole in small fields, in PySCF (9 atoms): 505 s on 8 vCPUs (AMD EPYC).", "CCSD(T) in a quadruple-zeta basis, in PySCF, 9 runs (7 to 9 atoms): 111 to 1,243 s each on 16 vCPUs (AMD EPYC, Intel Xeon).", "search over the ions' shapes, conformers and spins, with the learned potential OrbMol-v2, 2 runs (7 to 9 atoms): 44 to 62 s each on 4 vCPUs (AMD EPYC).", "ωB97X-D3(BJ) relaxations of a cation, with its vibrations, and its single points in four functionals and with spin–orbit coupling, in PySCF (9 atoms): 585 s on 8 vCPUs (AMD EPYC).", "ωB97X-D3(BJ) relaxations of an anion, in PySCF (9 atoms): 324 s on 8 vCPUs (AMD EPYC).", "ωB97X-D3(BJ) relaxations of a neutral species, with its vibrations, and its single points in four functionals and with spin–orbit coupling, and its ions at that structure, its Hartree–Fock orbitals and its dipole in small fields, in PySCF, 2 runs (2 to 7 atoms): 21 to 552 s each on 4 vCPUs (AMD EPYC, Intel Xeon).", "ωB97X-D3(BJ) relaxations of a cation, with its vibrations, and its single points in four functionals and with spin–orbit coupling, in PySCF, 2 runs (2 to 7 atoms): 16 to 349 s each on 4 vCPUs (AMD EPYC).", "ωB97X-D3(BJ) relaxations of an anion, with its vibrations, and its single points in four functionals and with spin–orbit coupling, in PySCF, 2 runs (2 to 7 atoms): 16 to 767 s each on 4 vCPUs (AMD EPYC).", "CCSD(T) in a quadruple-zeta basis, in PySCF, 3 runs (2 atoms): 8 s each on 4 vCPUs (AMD EPYC)."]}